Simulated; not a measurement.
{"formula": "Lu2CCl2", "space_group": "R-3m", "property": "one free layer's structure and bands, and the energy to peel it off the crystal", "method": {"name": "r²SCAN+rVV10, with HSE06 for the gap that is marked so", "program": "dft", "known_error": "In our tests its exfoliation energies lay within the wide scatter of measurements for three crystals and 35% under the one measurement for a fourth, the gaps of 11 monolayers were on average a fifth narrower than tunnelling spectra give on a substrate (which itself narrows them), and the ionisation energies of three dichalcogenides were within 0.15 eV of the usual values on a substrate, so that with the narrow gaps their affinities came out 0.4 to 0.6 eV too large, while wide-gap BN's ionisation energy was 1.5 eV too small. Those tests were all without HSE06."}, "notes": ["The layer's values leave out spin–orbit coupling.", "The shortest contact between the crystal's layers is Cl–Cl.", "The layer was relaxed with about 14 Å of vacuum between its images, keeping its symmetry, and wasn't tested for distortions or unstable vibrations. Its cell is converged to about 0.3% by its stress, with any steps made between relaxations in fixed cells.", "The space group and the ground state are the bulk crystal's, as are the sizes of the errors in the later notes, though their warnings about the method hold for the layer too.", "The remaining notes are on the crystal's structure and ground state.", "The gap in r²SCAN+rVV10 is typically 20 to 30% too narrow, by our tests."], "caution": "Some of these results are doubtful; see the notes after them.", "values": {"exfoliation_energy_meV_per_Å2": 15.3, "exfoliation_energy_meV_per_atom": 34, "layer_band_gap_eV": 1.2, "layer_gap_is_direct": false, "layer_least_direct_gap_eV": 1.34, "layer_valence_top_at": "Γ", "layer_conduction_bottom_at": "M", "layer_band_gap_hse06_eV": 1.72, "layer_ionisation_energy_eV": 5.85, "layer_electron_affinity_eV": 4.65, "layer_magnetic_order": "none", "layer_thickness_between_outermost_nuclei_Å": 6.03, "layer_strain_when_freed_percent": 0.0, "layer_spacing_in_the_crystal_Å": 9.03, "shortest_contact_between_layers_Å": 3.65}, "structure": {"free_layer": {"layer_group_in_its_standard_setting": "p-3m1", "cell": {"a": 3.577, "b": 3.577, "gamma": 120.0}, "columns": ["element", "x", "y", "height_Å"], "atoms": [["Lu", 0.6667, 0.3333, -1.29], ["Lu", 0.3333, 0.6667, 1.29], ["C", 0.0, 0.0, 0.0], ["Cl", 0.3333, 0.6667, -3.014], ["Cl", 0.6667, 0.3333, 3.014]], "relaxed_in": "r²SCAN+rVV10"}, "bulk_crystal": {"cell": {"a": 3.577, "c": 27.098}, "sites": [["Lu", "6c", 0, 0, 0.3809], ["C", "3a", 0, 0, 0], ["Cl", "6c", 0, 0, 0.2223]], "relaxed_in": "r²SCAN+rVV10", "starting_structure": "a calculated one from the Materials Project"}}, "ground_state": {"method": "r²SCAN+rVV10", "program": "dft", "energy_above_hull_meV_per_atom": 0, "magnetic_order": "none"}, "notes_on_the_results": {"notes": ["Where the edges lie is less sure than the gap, since other valleys may come close.", "In HSE06, by the DFT code, at the same positions and without spin–orbit coupling, the layer's gap is 1.72 eV, indirect by 0.15 eV. The crystal's gap in HSE06 is 1.70 eV."]}, "run_times": {"this_property": ["r²SCAN+rVV10 single point, 6 runs (5 atoms): from 6 s (49 k-points, cell with vacuum) to 10 s (147 k-points) on 4 vCPUs (AMD EPYC), summing to 47 s.", "r²SCAN+rVV10 relaxation in a fixed cell, 2 runs (5 atoms, 49 k-points, cell with vacuum): 8 s (3 steps) and 9 s (4 steps) on 4 vCPUs (AMD EPYC).", "r²SCAN+rVV10 single point with band energies, 2 runs (5 atoms, 49 k-points, cell with vacuum): 10 s (bands at 39 k-points) and 10 s (bands at 18 k-points) on 4 vCPUs (AMD EPYC).", "HSE06 single point with band energies, 2 runs (5 atoms): 10 s (169 k-points, bands at 3 k-points) and 33 s (144 k-points, bands at 2 k-points) on 16 vCPUs (AMD EPYC).", "Together these used 17 vCPU-minutes."]}}